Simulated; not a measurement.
{"formula": "GaAl11", "space_group": "P6/mmm", "property": "electric field gradients and quadrupole couplings", "method": {"name": "r²SCAN", "program": "dft", "known_error": "In our tests on 74 crystals, 83 quadrupole couplings of various elements lay typically 10% from the measured ones, and within 25% four times in five, though small ones can be far off."}, "notes": ["The gradients are for atoms at rest. Vzz is the tensor's principal value of largest size. A coupling is the size of eQVzz/h, for the isotope's tabulated quadrupole moment Q (Stone, IAEA, INDC(NDS)-0833, 2021). A site's number counts its element's sites in the structure's order."], "caution": "Some of these results are doubtful; see the notes after them.", "structure": {"cell": {"a": 9.01, "c": 2.827}, "sites": [["Ga", "1a", 0, 0, 0], ["Al", "2c", "1/3", "2/3", 0], ["Al", "3f", 0.5, 0, 0], ["Al", "6m", 0.1758, 0.3516, 0.5]], "relaxed_in": "r²SCAN", "starting_structure": "a calculated one from the Alexandria database"}, "values": {"sites": {"Ga": {"Vzz_1e21_V_per_m2": null}, "Al1": {"Vzz_1e21_V_per_m2": 0.62, "asymmetry": 0.0, "Vzz_axis": "along c (towards a neighbouring Al)", "isotope": "27Al", "quadrupole_coupling_size_MHz": 2.21, "highest_NQR_line_MHz": 0.664}, "Al2": {"Vzz_1e21_V_per_m2": -1.24, "asymmetry": 0.28, "Vzz_axis": "at right angles to c (towards a neighbouring Al)", "isotope": "27Al", "quadrupole_coupling_size_MHz": 4.41, "highest_NQR_line_MHz": 1.3}, "Al3": {"Vzz_1e21_V_per_m2": -0.89, "asymmetry": 0.61, "Vzz_axis": "at right angles to c", "isotope": "27Al", "quadrupole_coupling_size_MHz": 3.16, "highest_NQR_line_MHz": 0.892}}}, "ground_state": {"method": "r²SCAN", "program": "dft", "energy_above_hull_meV_per_atom": 117, "magnetic_order": "none"}, "notes_on_the_results": {"notes": ["In 10²¹ V/m², Vzz comes out as −0.12 (asymmetry 0.00) at Ga. That isn't given as a value, since it changes much with the k-points.", "At Al2, a coarser mesh of k-points changes the gradient by 8%.", "At Al3, a coarser mesh of k-points changes the gradient by 8%.", "By Löwdin's projections, Al1's p orbital along the axis of Vzz holds 0.70 electrons, and the two across it 0.72 each on average; Al2's p orbital along the axis of Vzz holds 0.69 electrons, and the two across it 0.66 each on average; Al3's p orbital along the axis of Vzz holds 0.69 electrons, and the two across it 0.64 each on average. These counts move charge from anions to cations, so they compare only between sites with like neighbours, and to about 0.03 electron. In our tests an imbalance of under 0.2 electron followed the gradient poorly."]}, "run_times": {"this_property": ["r²SCAN single point with electric field gradients (12 atoms, 1,078 k-points): 6 s on 16 vCPUs (Intel Xeon).", "r²SCAN single point with electric field gradients (12 atoms, 612 k-points): 14 s on 4 vCPUs (Intel Xeon).", "r²SCAN single point (12 atoms, 612 k-points): 23 s on 4 vCPUs (Intel Xeon).", "Together these used 4.1 vCPU-minutes."]}}